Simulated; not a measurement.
{"formula": "C10H12BrNO4", "space_group": "P-1", "property": "orbital make-up of the electronic states", "method": {"name": "r²SCAN+rVV10, with Löwdin's projections of the states", "program": "our DFT code", "known_error": "In our tests on 61 crystals, our DFT code and VASP agreed within 0.05 eV on a centre and 1 point on a share nine times in ten, but another choice of orbitals often changes a share by 10 to 60% of itself, and typically moves a centre by 0.1 eV, or by 0.3 for an early metal's d and 0.7 for a metal's p."}, "notes": ["Our DFT code projects the states on free atoms' orbitals, made orthogonal by Löwdin's method, and our own script averages over energy, so counts and shares are approximate.", "A shell's centre is the mean energy of the middle 80% of its filled states, over all its element's atoms, and its marks are the means around their 10% and 90% points. Its count includes its share of the bonds, so a formally empty shell has one too.", "Energies are from the valence-band top, and states are counted down to −12 eV. A shell may have gaps between its marks, so its centre is a mean and needn't be a level. Weight in a distant band can pull a mark far out, and the centre too.", "The shares of the highest filled and the lowest empty state are means over any states that are degenerate with them. Those within 0.3 eV can differ, since a flatter band nearby can outweigh that state.", "The rest of the states lies in shells that aren't named, such as most elements' outer s, or in no orbital, as between the atoms.", "These states are calculated without spin–orbit coupling, which would split Br 4p.", "The remaining notes are on the crystal's structure and ground state.", "In a crystal of molecules, the gap in r²SCAN+rVV10 was typically 35 to 45% narrower than by G₀W₀ in our tests."], "caution": "Some of these results are doubtful; see the notes after them.", "values": {"filled_shells": {"C 2p": {"electrons_per_atom": 2.8, "centre_eV": -4.26, "lower_mark_eV": -8.7, "upper_mark_eV": -0.6}, "H 1s": {"electrons_per_atom": 0.7, "centre_eV": -5.12, "lower_mark_eV": -10.6, "upper_mark_eV": -1.5}, "O 2p": {"electrons_per_atom": 4.4, "centre_eV": -2.91, "lower_mark_eV": -7.8, "upper_mark_eV": -0.3}, "N 2p": {"electrons_per_atom": 2.0, "centre_eV": -7.24, "lower_mark_eV": -9.2, "upper_mark_eV": -5.8}, "Br 4p": {"electrons_per_atom": 5.1, "centre_eV": -1.24, "lower_mark_eV": -4.1, "upper_mark_eV": -0.4}}, "shares_within_0.3_eV_of_the_valence_band_top_percent": {"O 2p": 51, "C 2p": 33, "H 1s": 8, "Br 4p": 7, "the rest": 2}, "shares_within_0.3_eV_of_the_conduction_band_bottom_percent": {"O 2p": 41, "C 2p": 30, "N 2p": 25, "the rest": 3}, "shares_of_the_highest_filled_state_percent": {"O 2p": 65, "C 2p": 24, "H 1s": 9, "Br 4p": 1, "the rest": 2}, "shares_of_the_lowest_empty_state_percent": {"O 2p": 39, "C 2p": 31, "N 2p": 26, "the rest": 3}}, "structure": {"cell": {"a": 6.909, "b": 9.638, "c": 10.242, "alpha": 124.69, "beta": 99.51, "gamma": 93.4}, "sites": [["C", "2i", -0.0011, 0.2923, 0.2761], ["C", "2i", 0.0591, 0.534, 0.2622], ["C", "2i", 0.1043, 0.4524, 0.3362], ["C", "2i", 0.0954, 0.5489, 0.8778], ["C", "2i", 0.1563, 0.7882, 0.8628], ["C", "2i", 0.2026, 0.7103, 0.9417], ["C", "2i", 0.3753, 0.272, 0.0529], ["C", "2i", 0.3251, 0.9764, 0.233], ["C", "2i", 0.3705, 0.8056, 0.0966], ["C", "2i", 0.4514, 0.2383, 0.7127], ["H", "2i", 0.0346, 0.2348, 0.3399], ["H", "2i", 0.1433, 0.659, 0.3127], ["H", "2i", 0.1333, 0.4877, 0.9375], ["H", "2i", 0.2458, 0.9095, 0.9065], ["H", "2i", 0.2236, 0.2151, 0.0349], ["H", "2i", 0.3155, 0.171, 0.7091], ["H", "2i", 0.2885, 0.0549, 0.1908], ["H", "2i", 0.3701, 0.3783, 0.0421], ["H", "2i", 0.4188, 0.3466, 0.7114], ["H", "2i", 0.5078, 0.1506, 0.6053], ["H", "2i", 0.4648, 0.3195, 0.1741], ["H", "2i", 0.4516, 0.0478, 0.3386], ["O", "2i", 0.3151, 0.4599, 0.5406], ["O", "2i", 0.3388, 0.6896, 0.5484], ["O", "2i", 0.4003, 0.693, 0.1402], ["O", "2i", 0.453, 0.1377, 0.9261], ["N", "2i", 0.2647, 0.5399, 0.485], ["Br", "2i", 0.0971, 0.9421, 0.308]], "relaxed_in": "r²SCAN+rVV10", "starting_structure": "a measured one from the Crystallography Open Database"}, "ground_state": {"method": "r²SCAN+rVV10", "program": "our DFT code", "energy_above_hull_meV_per_atom": 389, "magnetic_order": "none"}, "notes_on_the_results": {"notes": ["What a shell has below the lowest energy that is counted, as in the 2s bands of N, O and F, is left out, so its count can be short. That limit may run through a band here, so the marks and centres of H 1s may depend on it.", "The remaining notes are on the crystal's structure and ground state.", "The crystal's relaxation moved far from the starting structure.", "Its volume ends 10% smaller than in the measured structure from which it began. The calculation leaves out thermal and zero-point expansion."]}, "run_times": {"this_property": ["Our DFT code, r²SCAN+rVV10 single point with density of states (56 atoms, 36 k-points, 441-point k-mesh for the density of states): 2.0 min on 16 vCPUs (AMD EPYC)."]}}